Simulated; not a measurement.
{"formula": "Sb2S3", "space_group": "Pnma", "property": "a dopant's or impurity's charge states, levels and formation energy", "of": {"defect": "As on S's site", "site": ["S", "4c", 0.0497, 0.25, 0.6223]}, "series": ["Guests on S's site in Sb2S3 (Pnma)", "As on S's site in different crystals"], "results": {"r²SCAN+rVV10": {"method": {"name": "r²SCAN+rVV10 supercell at one k-point, searched from several starting structures in PBEsol, corrected for its size, and set against HSE06's band edges, with the energies of the states that are stable or nearly so from a larger supercell of 120 atoms at four k-points", "program": "VASP 6.6.1 for the supercells and the alignment of the band edges, and our DFT code for the host's permittivities, gap in HSE06 and competing phases, with our own scripts for the search, the relaxations and the size correction", "known_error": "As it's run here, 23 levels of single acceptors were 0.20 eV from measured ones on average, or 48% of their mean depth, and mostly too deep. It gave no value for 1 more, which may be the harder ones. The tests of the method as it's run here weren't blind: the calculation, and our rules for which values count, were refined after results on those cases had been seen, though nothing was fitted to them. With earlier builds and no larger supercell, a blind test missed our pass mark on 15 acceptors, whose depths were 0.20 eV from measured ones on average (75% of the mean depth), and mostly too large. Formation energies were checked only for 8 interstitial 3d metals in Si, and were 0.43 eV (16%) from measured ones on average, and mostly too low.", "formation_energies": "They are VASP's, all raised by 0.03 eV, which is our DFT code's difference from it on single points at a charge of −1, each with its own elements. That is because VASP's PAW files here are lighter."}, "values": {"host_band_gap_in_HSE06_eV": 1.83, "stable_charges": [5, -1], "further_charges_may_be_stable": true, "transition_levels": [{"charges": "+5/-1", "above_valence_band_eV": 0.64, "below_conduction_band_eV": 1.19}], "formation_energy_with_fermi_level_at_valence_band_top_eV": {"+5": -2.19, "+4": -1.46, "+2": 0.45, "+1": 0.55, "0": 1.42, "-1": 1.63}, "formation_energy_with_fermi_level_in_mid_gap_eV": 0.71, "growth_for_these_energies": {"favours_the_defect": "most", "chemical_potentials_from_elements_at_0_K_eV": {"As": -0.06, "S": -0.53}, "in_equilibrium_with": ["solid Sb₂AsS₂ from the Materials Project"]}}, "bader_charges": {"method": "Bader's partition of r²SCAN+rVV10's density in our DFT code, on VASP's structures and spins, in units of e. They are usually much smaller than formal charges.", "by_the_cell's_charge": {"+5": {"guest": 0.82, "atom_that_it_replaces": -0.88, "nearest_neighbours": [{"element": "S", "count": 3, "mean_charge": -0.71, "in_the_perfect_crystal": -0.84}]}, "−1": {"guest": -0.62, "atom_that_it_replaces": -0.88, "nearest_neighbours": [{"element": "Sb", "count": 5, "mean_charge": 1.14, "in_the_perfect_crystal": 1.28}]}}}, "second_code": {"method": "Our DFT code repeated the stable states in r²SCAN+rVV10 as single points on VASP's structures and spins, with its own PAW files and its own energies of the elements. It then searched each for a lower electronic state, with the spin free and the atoms held. The structures, the band edges, any change in a larger supercell and any hydrogen-like estimate are taken from the first calculation, so those aren't checked.", "levels_above_valence_band": {"(+5/−1)": {"VASP_eV": 0.64, "dft_eV": 0.65, "difference_as_percent_of_the_gap": 0.5}}, "formation_energy_from_the_elements_in_mid_gap": {"VASP_eV": 1.16, "dft_eV": 1.19, "difference_as_percent": 2.3}, "search_by_charge": {"+5": "It found no state more than 0.05 eV lower.", "−1": "It found no state more than 0.05 eV lower."}}}, "HSE06": {"method": {"name": "HSE06 supercell at one k-point, with the atoms relaxed from where r²SCAN+rVV10 left them after a search in PBEsol, and corrected for its size, with r²SCAN+rVV10's changes of energy in a larger supercell of 120 atoms at four k-points", "program": "Our DFT code, after the semilocal runs in VASP 6.6.1, with our own scripts for the search, the relaxations and the size correction", "known_error": "As it's run here, 22 levels of single acceptors were 0.12 eV from measured ones on average, or 29% of their mean depth. It gave no value for 2 more, which may be the harder ones. The tests of the method as it's run here weren't blind: the calculation, and our rules for which values count, were refined after results on those cases had been seen, though nothing was fitted to them."}, "values": {"host_band_gap_eV": 1.84, "stable_charges": [5, -1], "further_charges_may_be_stable": true, "transition_levels": [{"charges": "+5/-1", "above_valence_band_eV": 0.67, "below_conduction_band_eV": 1.16}]}}, "DD-RSH-CAM": {"method": {"name": "DD-RSH-CAM supercell at one k-point, with the atoms relaxed from where r²SCAN+rVV10 left them after a search in PBEsol, and corrected for its size, with r²SCAN+rVV10's changes of energy in a larger supercell of 120 atoms at four k-points", "program": "Our DFT code, after the semilocal runs in VASP 6.6.1, with our own scripts for the search, the relaxations and the size correction", "known_error": "As it's run here, 20 levels of single acceptors were 0.53 eV from measured ones on average, or 122% of their mean depth, and mostly too deep. We count that as a miss. It gave no value for 4 more, which may be the harder ones. The tests of the method as it's run here weren't blind: the calculation, and our rules for which values count, were refined after results on those cases had been seen, though nothing was fitted to them."}, "values": {"host_band_gap_eV": 1.81, "stable_charges": [5, -1], "further_charges_may_be_stable": true, "transition_levels": [{"charges": "+5/-1", "above_valence_band_eV": 0.67, "below_conduction_band_eV": 1.14}]}}}, "formation_energy_from_the_elements_in_mid_gap": {"about": "The guest comes from its element at 0 K, and any atom that it replaces returns to its own, so no compound limits their chemical potentials. The Fermi level is in the middle of HSE06's gap, and each method has its own lowest charge there. The elements have r²SCAN's structures and magnetic orders in each method, but for weak moments and moves worth under 0.05 eV, and any change that r²SCAN found in a larger supercell is added in each. Unless it's noted otherwise, the r²SCAN and rev-vdW-DF2 values are VASP's, shifted by our DFT code's difference from it on single points in r²SCAN. The HSE06 value comes from the same code and supercells as its levels, with no dispersion forces. The rev-vdW-DF2 value comes from single points in VASP on r²SCAN's structures and spins, at each charge within 0.5 eV of the lowest in r²SCAN. HSE06's and rev-vdW-DF2's formation energies haven't been checked against measurements.", "r²SCAN+rVV10": {"program": "VASP, shifted towards our DFT code", "charge": -1, "energy_eV": 1.19}, "HSE06": {"program": "our DFT code", "charge": -1, "energy_eV": 1.14, "by_charge_with_fermi_level_at_valence_band_top_eV": {"+5": -1.98, "−1": 2.06}}, "rev-vdW-DF2": {"program": "VASP, shifted towards our DFT code", "charge": -1, "energy_eV": 1.14}, "agreement": {"on_the_sign": "they agree", "spread_eV": 0.05, "spread_as_percent_of_the_mean_size": 4}}, "explaining_quantities": {"about": "These are for the first supercell, and the charges that came out stable, except those whose energy is only an estimate. Each functional relaxes from the last one's structure, and stops once it's predicted to gain under 8 meV more (16 in r²SCAN, after its first step), so distances may be a few hundredths of an Å off its own minimum, or still the last one's. One k-point can split bonds that should be equal, by as much as 6% for a soft centre in a narrow gap, and so a splitting of that size doesn't show a real distortion. A guest's move off its site may be false too. Orbitals are Kohn–Sham ones at the supercell's one k-point, which misses the band edges, and count from that functional's own valence-band top with no correction for the cell's charge, so they aren't transition levels. The nearest atoms needn't all be bonded.", "host_band_edges_on_r²SCAN+rVV10's_structure_with_the_mean_potentials_aligned": {"r²SCAN+rVV10": {"valence_band_top_eV": 0.0, "conduction_band_bottom_eV": 1.45}, "HSE06": {"valence_band_top_eV": -0.23, "conduction_band_bottom_eV": 1.6}}, "host_static_permittivity_in_r²SCAN_principal_values": [11.1, 76.5, 126.2], "r²SCAN+rVV10": {"moments_and_shares": "within VASP's atomic spheres", "nearest_atoms_of_the_replaced_atom_Å": {"Sb": [2.47, 2.84, 2.85]}, "by_charge": {"+5": {"nearest_atoms_Å": {"S": [2.26, 2.3, 2.31]}, "guest_off_its_site_Å": 2.19, "largest_move_of_a_host_atom_Å": 0.51, "the_cell's_moment_μB": 0, "highest_filled_orbital": {"eV": -0.12, "percent_on_the_guest": 0}, "lowest_empty_orbital": {"eV": 1.23, "percent_on_the_guest": 2}}, "-1": {"nearest_atoms_Å": {"Sb": [2.63, 2.76, 2.77, 3.02, 3.03]}, "guest_off_its_site_Å": 0.2, "largest_move_of_a_host_atom_Å": 0.17, "the_cell's_moment_μB": 0, "highest_filled_orbital": {"eV": 0.12, "percent_on_the_guest": 17}, "lowest_empty_orbital": {"eV": 1.79, "percent_on_the_guest": 1}}}}, "HSE06": {"moments_and_shares": "Hirshfeld's and Voronoi's, in our DFT code", "nearest_atoms_of_the_replaced_atom_Å": {"Sb": [2.44, 2.82, 2.83]}, "by_charge": {"+5": {"nearest_atoms_Å": {"S": [2.24, 2.29, 2.29]}, "guest_off_its_site_Å": 2.22, "largest_move_of_a_host_atom_Å": 0.49, "the_cell's_moment_μB": 0, "highest_filled_orbital": {"eV": -0.15, "percent_on_the_guest": 0}, "lowest_empty_orbital": {"eV": 1.71, "percent_on_the_guest": 2}}, "-1": {"nearest_atoms_Å": {"Sb": [2.61, 2.73, 2.73, 3.05, 3.06]}, "guest_off_its_site_Å": 0.19, "largest_move_of_a_host_atom_Å": 0.19, "the_cell's_moment_μB": 0, "highest_filled_orbital": {"eV": 0.1}, "lowest_empty_orbital": {"eV": 2.21, "percent_on_the_guest": 1}}}}, "DD-RSH-CAM": {"moments_and_shares": "Hirshfeld's and Voronoi's, in our DFT code", "nearest_atoms_of_the_replaced_atom_Å": {"Sb": [2.44, 2.82, 2.83]}, "by_charge": {"+5": {"nearest_atoms_Å": {"S": [2.24, 2.28, 2.29]}, "guest_off_its_site_Å": 2.22, "largest_move_of_a_host_atom_Å": 0.51, "the_cell's_moment_μB": 0, "highest_filled_orbital": {"eV": -0.16, "percent_on_the_guest": 0}, "lowest_empty_orbital": {"eV": 1.72, "percent_on_the_guest": 1}}, "-1": {"nearest_atoms_Å": {"Sb": [2.62, 2.74, 2.75, 3.04, 3.06]}, "guest_off_its_site_Å": 0.2, "largest_move_of_a_host_atom_Å": 0.19, "the_cell's_moment_μB": 0, "highest_filled_orbital": {"eV": 0.1}, "lowest_empty_orbital": {"eV": 2.19, "percent_on_the_guest": 1}}}}}, "structure": {"host": {"relaxed_in": "r²SCAN+rVV10", "relaxed_by": "our DFT code", "cell": {"a": 11.467, "b": 3.841, "c": 11.223}, "sites": [["Sb", "4c", 0.029, 0.25, 0.1735], ["Sb", "4c", 0.3524, 0.25, 0.9652], ["S", "4c", 0.0497, 0.25, 0.6223], ["S", "4c", 0.2047, 0.25, 0.3092], ["S", "4c", 0.3759, 0.25, 0.561]], "starting_structure": "a calculated one from the Materials Project"}, "defect_in_r²SCAN+rVV10": {"supercell_vectors_Å": [[0.0, 0.0, -11.223], [0.0, -11.467, 0.0], [-11.522, 0.0, 0.0]], "the_16_nearest_atoms_from_the_guest_by_charge_Å": {"+5": [["S", 0.04, 1.74, 1.44], ["S", -1.81, 0.75, -1.2], ["S", 1.8, 0.79, -1.22], ["Sb", 1.87, -0.93, 2.73], ["Sb", -1.94, -0.92, 2.73], ["Sb", -2.03, 2.98, 0.08], ["Sb", 2.02, 2.99, 0.1], ["Sb", -0.01, 1.53, -3.39], ["Sb", 1.82, -2.9, -1.69], ["Sb", -1.91, -2.89, -1.68], ["S", -0.03, 3.7, -2.2], ["S", 3.82, -2.03, 0.77], ["S", -0.04, -0.27, 4.42], ["S", 3.84, 1.77, 1.4], ["S", -3.84, 1.78, 1.39], ["S", -3.9, -2.04, 0.75]], "-1": [["Sb", 0.0, -2.37, 1.15], ["Sb", 1.88, 0.99, 1.77], ["Sb", -1.87, 1.0, 1.78], ["Sb", 1.9, -1.05, -2.1], ["Sb", -1.92, -1.05, -2.09], ["S", -1.94, -3.07, -0.59], ["S", -1.92, -1.22, 2.9], ["S", 1.94, -3.08, -0.6], ["S", 1.94, -1.22, 2.91], ["S", 0.02, 3.65, 0.86], ["S", -1.92, 2.71, -1.93], ["S", -3.84, -0.11, 0.15], ["S", 1.93, 2.71, -1.93], ["S", 3.84, -0.11, 0.14], ["S", 0.01, 1.7, 3.61], ["S", -0.01, -2.12, -3.38]]}}}, "notes": {"on all the methods": ["Charges from +5 to −1 were calculated, in a supercell of 60 atoms whose images lie 11.2 Å apart. There, at one mean-value k-point, away from Γ, VASP relaxed 167 defect structures with PBEsol, and then, with r²SCAN+rVV10, the best at each charge that the defect held. A relaxation stops, often at its first step in the second functional, once it is predicted to gain under 4 meV more in the first or 8 meV in the second (16 after its first step), and that gain is counted. One that runs out of steps may have up to 50 meV left. The size correction (after Kumagai and Oba) uses a static permittivity of 11 to 126 by axis. Of the structures in PBEsol, 28 began from random distortions on the reported site, at charges of +5, +4 and −1, and four of these came to no usable end. Where PBEsol left other forms near the best there, the lowest few were relaxed in r²SCAN+rVV10 too. Last, nine in PBEsol began from the best structure of a nearby charge. That stage found no clearly lower state that is counted. Since the first supercell's size can decide between close structures, four more of them, at charges of +5 and +4, were relaxed in r²SCAN+rVV10 in a larger one too. No clearly lower state came of that. Each of three sites of S had its own search through the charges. The numbers here are for the site S1, on which the defect costs least in r²SCAN+rVV10, to within 0.05 eV, at a charge of +5.", "At a charge of +5 the correction for the cell's size is −0.6 eV. It takes the charge as a point, and hasn't been tested here at so high a charge, so what rests on that state is less sure than usual.", "The levels on the other sites are only for information, and are from r²SCAN+rVV10's energies in the first supercell, counted from HSE06's valence-band top. On S2 it costs 0.06 eV less in mid-gap, and has (+5/−1) at 0.74 eV. On S3 it costs 0.03 eV less in mid-gap, and has (+5/+1) at 0.69 eV; (+1/−1) at 0.81 eV.", "No charge more positive than +5 was calculated, though it may reach one, so a level may be missing, and the formation energy too high.", "At a charge of +5 it has moved so far that it is really an interstitial beside a vacancy.", "Only the nearest neighbours are listed, so longer bonds may be left out.", "An element's sites are numbered in the order in which the structure lists them.", "Every value leaves out spin–orbit coupling, which in r²SCAN+rVV10 narrows the host's gap by 0.06 eV (4%).", "The host was relaxed with its symmetry kept. On a coarser k-mesh that both codes took, VASP's gap with the supercell's PAW files differs from our DFT code's in HSE06 by −0.042 eV (−2.3%), and in DD-RSH-CAM by −0.082 eV (−4.5%). The conduction-band bottom is set by our DFT code's gap, so depths below it from VASP's cells would change by as much against VASP's own.", "DD-RSH-CAM's share of exact exchange comes from the electronic permittivity in r²SCAN, and wasn't made self-consistent. Fitted to the screening in the random-phase approximation on r²SCAN's bands, its inverse range is 1.24 Å⁻¹.", "The search can still miss a lower structure. In 91 settled defects of a random sample, twelve further random starting structures at each charge that they held lowered the least energy at some Fermi level by over 0.1 eV in 11, in r²SCAN's first supercell. The median of those falls was 0.4 eV (17% of the gap), and the largest 1.9 eV. Counting unstable charges too, 27 of 424 states fell by over 0.1 eV. This record's values include no such further random structures.", "To scale any error here, 0.1 eV is 5.5% of this crystal's gap in HSE06. The tests and other runs of ours that the methods' notes cite mostly used earlier builds of the programs."], "on r²SCAN+rVV10": ["Aligned by the mean electrostatic potential, HSE06's valence-band top lies 0.23 eV below r²SCAN+rVV10's, and its conduction-band bottom 0.15 eV above r²SCAN+rVV10's, whose gap is 1.45 eV with the supercell's settings. Unless it is said below, a deep level stays put while those edges move, so its depth changes by that edge's shift.", "With r²SCAN+rVV10, VASP also relaxed the states that are stable or nearly so in a larger supercell, of 120 atoms whose images lie 16.0 Å apart, and corrected them likewise. That changed their energies by +1.12 eV at +5, +0.73 eV at +4, +0.37 eV at +3, +0.14 eV at +2, +0.04 eV at +1, +0.04 eV at 0 and +0.01 eV at −1. In that cell they and the perfect crystal were last relaxed with four k-points in place of one, which by itself changed their energies by up to 0.01 eV, except that a state with a trapped or a widely spread carrier kept one, and takes that change from a state without it. The results include those changes, while the structures and the relaxation that follows a capture are the first cell's. Any other charge takes the change of the nearest one that was repeated. Counting from the valence-band top, the first cell alone gave (+5/−1) at 0.82 eV. A still larger cell might move (+5/−1) by up to as much again, either way.", "The level (+5/−1) takes more than one electron at once (negative U), and there the charge +4 lies 0.10 eV higher, +3 lies 0.20 eV higher, +2 lies 0.73 eV higher, +1 lies 0.20 eV higher and 0 lies 0.43 eV higher.", "At a charge of −1, it has 5 Sb at 2.63 to 3.03 Å, where S had 5 Sb at 2.47 to 3.12 Å. At a charge of +5, it has 3 S at 2.26 to 2.31 Å, where S had 3 Sb at 2.47 to 2.84 Å (of which 3 Sb are now 3.44 to 5.17 Å away), and lies 2.2 Å off the site.", "At a charge of +1 it or the atoms near it can rearrange, but the best such structure that was found misses being stable by 0.20 eV where it comes nearest: it has 1 S at 2.33 Å and 2 Sb at 2.66 to 2.90 Å, where S had 3 Sb at 2.47 to 2.84 Å (of which 1 Sb is now 3.45 Å away), and lies 0.5 Å off the site, and one S atom has moved 0.8 Å towards the defect's site.", "The following capture's numbers are only for information, and aren't settled, since a carrier has a wide orbital, which so small a cell confines. At a charge of 0 the defect can capture an electron from the conduction-band bottom, which frees 1.62 eV. The atoms then move, by 3.8 amu^½ Å in mass-weighted distance. Any error in HSE06's gap passes into these energies. This capture is at the level (0/−1), 0.20 eV above the valence-band top and 1.62 eV below the conduction-band bottom. That isn't among the levels above, since the state at a charge of 0 misses being stable by 0.43 eV where it comes nearest. In that state, with one unpaired electron and 33% of the atoms' spin on one As, it has 5 Sb at 2.68 to 3.07 Å, where S had 5 Sb at 2.47 to 3.12 Å, and lies 0.3 Å off the site.", "With the Fermi level less than 0.44 eV above the valence-band top, or less than 0.20 eV below the conduction-band bottom, its energy is below zero, so it would form until it had pushed the Fermi level back.", "The chemical potentials rest on energies at 0 K in r²SCAN+rVV10, by our DFT code, of the elements, the host and any competing phases, each relaxed within its symmetry and searched for lower magnetic states in small cells. Those phases were picked from lists of known and predicted crystals by earlier calculations and learned potentials' estimates, so one may have been missed. Unmeasured cells that seem to be only the host with a little of the guest weren't counted.", "The formation energy depends only on the difference between the two chemical potentials, and other pairs may give the same."], "on HSE06": ["Our DFT code then relaxed the perfect cell and seven of the defect's structures in HSE06, on the same lattice but without dispersion forces. The perfect cell's atoms moved by up to 0.03 Å, which gained 0.14 eV, and the defect's structures were given the same moves beforehand. The valence-band top and the gap of 1.84 eV are HSE06's by our DFT code for the crystal's own cell, whose atoms were relaxed likewise, but on a k-mesh and with its symmetry kept. That widened the gap by 0.01 eV.", "At each structure's end our DFT code searched for a lower electronic state, with the net spin free. The atoms were held in that search, so it can miss a state that is lower only once they have moved. For the states that count it found none more than 0.03 eV lower.", "With r²SCAN+rVV10, VASP also relaxed the states that are stable or nearly so in a larger supercell, of 120 atoms whose images lie 16.0 Å apart, and corrected them likewise. That changed their energies by +1.12 eV at +5, +0.73 eV at +4, +0.37 eV at +3, +0.14 eV at +2, +0.04 eV at +1, +0.04 eV at 0 and +0.01 eV at −1. In that cell they and the perfect crystal were last relaxed with four k-points in place of one, which by itself changed their energies by up to 0.01 eV, except that a state with a trapped or a widely spread carrier kept one, and takes that change from a state without it. HSE06 wasn't run in that cell, and its energies at those charges are given the same changes. A still larger cell might move a level by up to as much again, either way. Any other charge takes the change of the nearest one that was repeated.", "As the Fermi level rises through the gap, the defect's charge goes from +5 to −1. (+5/−1) lies 0.67 eV above the valence-band top and 1.16 eV below the conduction-band bottom. It takes more than one electron at once (negative U), and there the charge +4 lies 0.09 eV higher, +3 lies 0.21 eV higher, +2 lies 0.85 eV higher, +1 lies 0.16 eV higher and 0 lies 0.33 eV higher.", "Counting from the valence-band top, the study from r²SCAN+rVV10's energies, in HSE06's gap of 1.83 eV on r²SCAN's structure, has (+5/−1) at 0.64 eV.", "At a charge of −1, it has 5 Sb at 2.61 to 3.06 Å, where S had 5 Sb at 2.43 to 3.13 Å. At a charge of +5, it has 3 S at 2.24 to 2.29 Å, where S had 3 Sb at 2.43 to 2.83 Å (of which 3 Sb are now 3.44 to 5.15 Å away), and lies 2.2 Å off the site.", "At a charge of +1 it can rearrange, but the best such structure that was found misses being stable by 0.16 eV where it comes nearest: it has 1 S at 2.31 Å and 2 Sb at 2.65 to 2.89 Å, where S had 3 Sb at 2.43 to 2.83 Å (of which 1 Sb is now 3.46 Å away), and lies 0.5 Å off the site, and one S atom has moved 0.8 Å towards the defect's site.", "The defect's own relaxation in HSE06 gained 0.06 eV at +5, 0.08 eV at +4, 0.07 eV at +3, 0.04 eV at +2, 0.03 eV at +1, 0.01 eV at 0 and 0.03 eV at −1.", "The following capture's numbers are only for information, and aren't settled, since one of its two states isn't counted as stable. At a charge of 0 the defect can capture an electron from the conduction-band bottom, which frees 1.49 eV. The atoms then move, by 4.2 amu^½ Å in mass-weighted distance, and give 0.41 eV to phonons, so the emission peaks at 1.08 eV. Of that relaxation, 0.15 eV is the correction for the cell's size, mostly for the ions' polarisation beyond it. The motion and its forces are only those within the cell. By the forces that set off that motion, the phonons' mean energy is 22 meV, and so the Huang–Rhys factor is 19. That makes the band 0.22 eV wide at half its height in the cold, and 0.35 eV at 300 K. The two states' parabolas cross 0.70 eV up, which is the classical barrier to capture without light. Any error in HSE06's gap passes into these energies. This capture is at the level (0/−1), 0.35 eV above the valence-band top and 1.49 eV below the conduction-band bottom. That isn't among the levels above, since the state at a charge of 0 misses being stable by 0.33 eV where it comes nearest. In that state, with one unpaired electron and 36% of the atoms' spin on one As, it has 5 Sb at 2.67 to 3.07 Å, where S had 5 Sb at 2.43 to 3.13 Å, and lies 0.3 Å off the site."], "on DD-RSH-CAM": ["Our DFT code then relaxed the perfect cell and seven of the defect's structures in DD-RSH-CAM, on the same lattice but without dispersion forces. The perfect cell's atoms moved by up to 0.03 Å, which gained 0.10 eV, and the defect's structures were given the same moves beforehand. The valence-band top and the gap of 1.81 eV are DD-RSH-CAM's by our DFT code for the crystal's own cell, whose atoms were relaxed likewise, but on a k-mesh and with its symmetry kept. That widened the gap by 0.01 eV. DD-RSH-CAM's share of exact exchange falls from 100% at short range to 9% at long range, which is the inverse of the crystal's electronic permittivity, and is half way between at 0.4 Å.", "At each structure's end our DFT code searched for a lower electronic state, with the net spin free. The atoms were held in that search, so it can miss a state that is lower only once they have moved. For the states that count it found none more than 0.03 eV lower.", "With r²SCAN+rVV10, VASP also relaxed the states that are stable or nearly so in a larger supercell, of 120 atoms whose images lie 16.0 Å apart, and corrected them likewise. That changed their energies by +1.12 eV at +5, +0.73 eV at +4, +0.37 eV at +3, +0.14 eV at +2, +0.04 eV at +1, +0.04 eV at 0 and +0.01 eV at −1. In that cell they and the perfect crystal were last relaxed with four k-points in place of one, which by itself changed their energies by up to 0.01 eV, except that a state with a trapped or a widely spread carrier kept one, and takes that change from a state without it. DD-RSH-CAM wasn't run in that cell, and its energies at those charges are given the same changes. A still larger cell might move a level by up to as much again, either way. Any other charge takes the change of the nearest one that was repeated.", "As the Fermi level rises through the gap, the defect's charge goes from +5 to −1. (+5/−1) lies 0.67 eV above the valence-band top and 1.14 eV below the conduction-band bottom. It takes more than one electron at once (negative U), and there the charge +4 lies 0.11 eV higher, +3 lies 0.19 eV higher, +2 lies 0.82 eV higher, +1 lies 0.16 eV higher and 0 lies 0.30 eV higher.", "Counting from the valence-band top, the study from r²SCAN+rVV10's energies, in HSE06's gap of 1.8 eV, has (+5/−1) at 0.64 eV. That puts (+5/−1) 1.19 eV below HSE06's conduction-band bottom.", "At a charge of −1, it has 5 Sb at 2.62 to 3.06 Å, where S had 5 Sb at 2.44 to 3.13 Å. At a charge of +5, it has 3 S at 2.24 to 2.29 Å, where S had 3 Sb at 2.44 to 2.83 Å (of which 3 Sb are now 3.44 to 5.17 Å away), and lies 2.2 Å off the site.", "At a charge of +1 it can rearrange, but the best such structure that was found misses being stable by 0.16 eV where it comes nearest: it has 1 S at 2.31 Å and 2 Sb at 2.66 to 2.89 Å, where S had 3 Sb at 2.44 to 2.83 Å (of which 1 Sb is now 3.45 Å away), and lies 0.5 Å off the site, and one S atom has moved 0.8 Å towards the defect's site.", "The defect's own relaxation in DD-RSH-CAM gained 0.04 eV at +5, 0.07 eV at +4, 0.06 eV at +3, 0.03 eV at +2, 0.02 eV at +1, 0.01 eV at 0 and 0.02 eV at −1.", "The following capture's numbers are only for information, and aren't settled, since one of its two states isn't counted as stable. At a charge of 0 the defect can capture an electron from the conduction-band bottom, which frees 1.44 eV. The atoms then move, by 4.1 amu^½ Å in mass-weighted distance, and give 0.39 eV to phonons, so the emission peaks at 1.06 eV. Of that relaxation, 0.14 eV is the correction for the cell's size, mostly for the ions' polarisation beyond it. The motion and its forces are only those within the cell. By the forces that set off that motion, the phonons' mean energy is 22 meV, and so the Huang–Rhys factor is 18. That makes the band 0.22 eV wide at half its height in the cold, and 0.34 eV at 300 K. The two states' parabolas cross 0.72 eV up, which is the classical barrier to capture without light. Any error in DD-RSH-CAM's gap passes into these energies. This capture is at the level (0/−1), 0.37 eV above the valence-band top and 1.44 eV below the conduction-band bottom. That isn't among the levels above, since the state at a charge of 0 misses being stable by 0.30 eV where it comes nearest. In that state, with one unpaired electron and 35% of the atoms' spin on one As, it has 5 Sb at 2.68 to 3.06 Å, where S had 5 Sb at 2.44 to 3.13 Å, and lies 0.3 Å off the site."]}, "run_times": ["HSE06 single point, with a search for lower states, in our DFT code, 2 runs (60 atoms): 64 to 132 s each on 8 vCPUs (AMD EPYC).", "HSE06 relaxation, with a search for lower states, in our DFT code (60 atoms): 11 s on one H100.", "HSE06 band edges of the host in our DFT code, 2 runs (20 atoms): 21 to 49 s each on 16 vCPUs (AMD EPYC, Intel Xeon).", "HSE06 relaxation of the host's own cell in our DFT code (20 atoms): 162 s on 8 vCPUs (Intel Xeon).", "HSE06 relaxation, with a search for lower states, in our DFT code, 7 runs (60 atoms): 234 to 457 s each on 8 vCPUs (AMD EPYC, Intel Xeon).", "DD-RSH-CAM single point, with a search for lower states, in our DFT code, 2 runs (60 atoms): 93 to 189 s each on 8 vCPUs (AMD EPYC).", "DD-RSH-CAM relaxation, with a search for lower states, in our DFT code, 8 runs (60 atoms): 157 to 1,664 s each on 8 vCPUs (AMD EPYC, Intel Xeon).", "DD-RSH-CAM band edges of the host in our DFT code, 2 runs (20 atoms): 25 to 55 s each on 16 vCPUs (AMD EPYC, Intel Xeon).", "DD-RSH-CAM relaxation of the host's own cell in our DFT code (20 atoms): 129 s on 8 vCPUs (AMD EPYC).", "HSE06 single point of a reference in our DFT code, 2 runs (2 to 32 atoms): 28 to 44 s each on 8 vCPUs (AMD EPYC).", "r²SCAN+rVV10 single point, with a search for lower states, in our DFT code, 3 runs (60 atoms): 38 to 50 s each on 8 vCPUs (AMD EPYC).", "r²SCAN+rVV10 single point of a reference in our DFT code, 2 runs (2 to 32 atoms): 6 to 8 s each on 8 vCPUs (AMD EPYC, Intel Xeon)."]}